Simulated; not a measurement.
{"formula": "ZrCl3", "space_group": "P6_3/mcm", "property": "band gap", "method": {"name": "HSE06, without phonons or spin–orbit coupling", "program": "dft", "known_error": "In our tests HSE06 closed several narrow gaps, of up to 0.3 eV, and an optical one of 0.75 eV. A zero can also be false where the real crystal has a lower symmetry."}, "notes": ["The calculation keeps the crystal's symmetry, so it could miss a gap that needs orbitals or charges to order, or atoms to pair.", "The remaining notes are on the crystal's structure and ground state.", "Without a U, r²SCAN+rVV10 can turn an insulating oxide or halide with moments into a metal.", "r²SCAN+rVV10 can give a metal moments that are too large, or that the real one lacks, and can choose the wrong order."], "caution": "Some of these results are doubtful; see the notes after them.", "values": {"band_gap_eV": 0.0}, "structure": {"cell": {"a": 6.343, "c": 6.018}, "sites": [["Zr", "2b", 0, 0, 0], ["Cl", "6g", 0.3236, 0, 0.25]], "relaxed_in": "r²SCAN+rVV10", "starting_structure": "a calculated one from the Materials Project"}, "ground_state": {"method": "r²SCAN+rVV10", "program": "dft", "energy_above_hull_meV_per_atom": 9, "band_gap_eV": 0.0, "magnetic_order": "ferromagnetic", "kind_of_order_is_decided_in_this_method": false}, "notes_on_the_results": {"notes": ["HSE06 loses the moments that r²SCAN+rVV10 has, so its result is for a state without any.", "The bands touch, cross or nearly do, so any gap is under 0.05 eV.", "The band edges aren't followed once the gap has closed, so how far the bands overlap or have crossed is unknown.", "The remaining notes are on the crystal's structure and ground state.", "Another structure of this formula, one from the Materials Project in space group P-1, lies 5 meV per atom below the crystal."]}, "run_times": {"this_property": ["HSE06 single point with band energies (8 atoms, 5×5×5 k-mesh, bands at 7 k-points, spin-polarised): 46 s on 16 vCPUs (AMD EPYC)."]}}